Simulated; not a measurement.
{"formula": "Al2AsP", "space_group": "P-4m2", "property": "point defect", "of": {"defect": "As on Al's site"}, "method": {"name": "r²SCAN supercell at one k-point, searched from several starting structures in PBEsol, corrected for its size, and set against HSE06's band edges", "program": "VASP 6.6.1, with our DFT code for the band edges and the permittivity, and pydefect 0.10.1 for the correction"}, "notes": ["Charges from +2 to −2 were calculated, in a supercell of 48 atoms whose images lie 10.4 Å apart. There, at one mean-value k-point, away from Γ, VASP relaxed 19 defect structures with PBEsol, and then, with r²SCAN, the best at each charge that the defect held. A relaxation stops, often at its first step in the second functional, once it is predicted to gain under 4 meV more in the first or 8 meV in the second, and that gain is counted. One that runs out of steps may have up to 50 meV left. The size correction (after Kumagai and Oba) uses a static permittivity of 9.8 to 9.9 by axis.", "The remaining notes are on the crystal's structure and ground state.", "The gap in r²SCAN is typically 20 to 30% too narrow, by our tests."], "caution": "Some of these results are doubtful; see the notes after them.", "values": {"host_band_gap_eV": 1.92, "stable_charges": [2, 1, 0], "transition_levels": [{"charges": "+2/+1", "above_valence_band_eV": 0.66, "below_conduction_band_eV": 1.26}, {"charges": "+1/0", "above_valence_band_eV": 1.17, "below_conduction_band_eV": 0.75}], "formation_energy_with_fermi_level_at_valence_band_top_eV": {"+2": -0.21, "+1": 0.44, "0": 1.61, "-1": 4.04, "-2": 6.34}, "formation_energy_with_fermi_level_in_mid_gap_eV": 1.4, "growth_for_these_energies": {"favours_the_defect": "most", "chemical_potentials_from_elements_at_0_K_eV": {"As": 0.0, "Al": -1.25}, "in_equilibrium_with": ["the phases into which the crystal would decompose, in its place", "elemental As", "solid AlAs from the Materials Project"]}, "opposite_growth": {"chemical_potentials_from_elements_at_0_K_eV": {"As": -1.25, "Al": 0.0}, "in_equilibrium_with": ["the phases into which the crystal would decompose, in its place", "elemental Al", "solid AlAs from the Materials Project"], "adds_to_formation_energy_eV": 2.5}, "unpaired_electrons": {"+2": 0, "+1": 1, "0": 0}, "capture_of_a_carrier": {"charge_before": 0, "captures": "hole", "zero_phonon_line_eV": 1.17, "relaxation_energy_eV": 0.15, "mean_phonon_energy_meV": 39, "huang_rhys_factor": 3.8, "classical_barrier_to_nonradiative_capture_eV": 1.73, "emission_peak_if_radiative_eV": 1.02, "emission_width_at_300_K_eV": 0.23}}, "structure": {"cell": {"a": 3.943, "c": 5.578}, "sites": [["Al", "2g", 0, 0.5, 0.2581], ["As", "1a", 0, 0, 0], ["P", "1c", 0.5, 0.5, 0.5]], "relaxed_in": "r²SCAN", "starting_structure": "a calculated one, made by putting other elements into a structure from the Materials Project or the Crystallography Open Database and relaxing it with the learned potential PET-OMat"}, "ground_state": {"method": "r²SCAN", "program": "our DFT code", "energy_above_hull_meV_per_atom": 7, "magnetic_order": "none"}, "notes_on_the_results": {"notes": ["Aligned by the mean electrostatic potential, HSE06's valence-band top lies 0.28 eV below r²SCAN's, and its conduction-band bottom 0.05 eV above r²SCAN's, whose gap is 1.59 eV with the supercell's settings. Unless it is said below, a deep level stays put while those edges move, so its depth changes by that edge's shift.", "At a charge of +2, it has 2 P at 2.38 Å and 2 As at 2.46 Å, where Al had 2 P at 2.39 Å and 2 As at 2.44 Å. At a charge of +1, with one unpaired electron and 84% of the atoms' spin on two P and three As, it has 2 P at 2.46 Å and 2 As at 2.51 Å, where Al had 2 P at 2.39 Å and 2 As at 2.44 Å. At a charge of 0, it has 2 P at 2.54 Å and 2 As at 2.55 Å, where Al had 2 P at 2.39 Å and 2 As at 2.44 Å.", "These energies put the crystal 7 meV per atom above its competing phases of other formulas, which is within the functional's error, so it is taken as level with them, which narrows the chemical potentials' range or fixes them.", "At a charge of 0 the defect can capture a hole from the valence-band top, which frees 1.17 eV. The atoms then move, by 1.3 amu^½ Å in mass-weighted distance, and give 0.15 eV to phonons, so the emission peaks at 1.02 eV. Of that relaxation, 0.05 eV is the correction for the cell's size, mostly for the ions' polarisation beyond it. The motion and its forces are only those within the cell. By the forces that set off that motion, the phonons' mean energy is 39 meV, and so the Huang–Rhys factor is 3.8. That makes the band 0.18 eV wide at half its height in the cold, and 0.23 eV at 300 K. The two states' parabolas cross 1.7 eV up, which is the classical barrier to capture without light. Any error in HSE06's gap passes into these energies. Stiff modes rule the phonons' mean energy, so the Huang–Rhys factor is a lower bound. In our tests in GaN, this method's emission peaks were 0.15 to 0.9 eV too low.", "With the Fermi level less than 0.11 eV above the valence-band top its energy is below zero, so it would form until it had pushed the Fermi level back.", "At a charge of −1, where it isn't stable, the last carriers may be the band's own, which only so small a cell holds near the defect. Only the nearest neighbours are listed, so longer bonds may be left out.", "Another form of this crystal is 3 meV per atom lower, so this one may be unstable to a distortion that this supercell can't hold."], "on_the_method": {"known_error": "This sort of defect wasn't checked systematically, but donors' levels deeper than 0.1 eV were 0.4 eV from measured ones on average, and anion vacancies' 0.6 eV; formation energies were 0.5 eV off for Schottky and Frenkel pairs, nearly all in halides, and a like calculation of neutral oxygen vacancies was 0.8 eV off."}}, "run_times": {"this_property": ["Our DFT code, r²SCAN single point (4 atoms, 96 k-points): 5 s on 4 vCPUs (AMD EPYC).", "Our DFT code, HSE06 single point (4 atoms, 108 k-points): 10 s on 16 vCPUs (AMD EPYC).", "Our DFT code, r²SCAN single point with band energies (4 atoms, 216 k-points, bands at 4 k-points): 6 s on 4 vCPUs (AMD EPYC).", "Our DFT code, r²SCAN DFPT Γ-point phonons, permittivity and Born charges with their ground state (4 atoms, 245 k-points, 700-point k-mesh for the density and further k-points of its own for the field's response): 57 s on 4 vCPUs (AMD EPYC).", "pydefect, finite-size charge corrections, 20 runs: 2 to 3 s each on 4 vCPUs, summing to 42 s.", "Its runs, timed or not, include those on the perfect crystal, and any on an element, but not those behind its hull of competing phases."]}}